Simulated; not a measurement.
{"material": "amorphous SiO₂/largely crystalline HfO₂ with an oxide layer of 50% Na and 50% Zr", "family": "dipole layers between amorphous silica and largely crystalline hafnia", "design": {"dopant": "Zr", "codopant": "Na", "share": 50}, "added_cations_1e14_per_cm2": {"Na": 3.63, "Zr": 3.63}, "method": "Learned potentials made this structure. NEP89 quenched the two films, and PET-MAD relaxed them, and then, with every mass set to 25 u, melted the middle of the stack at 5000 K, held it at 3200 K for 4.5 ps, cooled it to 1400 K in 9 ps and then to 100 K, and relaxed it. r²SCAN at 500 eV (PAW, Γ point, dipole correction) then relaxed it for up to 12 steps, towards 0.12 eV/Å. Atoms tagged 0 stayed where the potentials put them, and those tagged 2 moved as one body. The undoped stacks' and crystalline oxides' values were calculated beforehand in the DFT code, with the same PAW files. A threshold shift is the vacuum step of a blank, which is the same stack with a layer of HfO₂, less this stack's.", "check_against_measurements": "This method missed its check: for six elements, differences between mean shifts were 0.32 V off, where 0.25 was allowed and predicting no change gives 0.44. That supports a large change's direction, and not its size. The other quantities are unchecked. No measured shift was compared for Na. No measured shift was compared for Zr.", "limits": "There is no silicon channel, gate metal or fixed charge, and the layer was put at the interface by hand. The potentials have no explicit long-range electrostatics. PET-MAD's energies favour large dipoles more than r²SCAN's do, so it probably exaggerates differences between layers. The slab's free faces can set its gap. The melt's height is fixed by an assumed volume for each oxide, which the added thickness mostly repeats.", "note": "This is one small glass. Its step scatters from glass to glass by 0.6 to 1.2 V, depending on the layer, so only the mean of many is a prediction. A state's shares are as the DFT code divides it among the atoms, and another division would give other shares.", "zero_of_the_shifts": "The blank only adds HfO₂ to HfO₂, which should shift nothing, yet its vacuum step lies 0.26 ± 0.05 V from that of the stack with no layer, for an unknown cause. So the zero of these shifts is unsure by about that much, and those from the blank were mostly more negative than the measured ones.", "threshold_shift_of_all_cells_V": {"mean": -0.966, "standard_error": 0.083, "cells": 127, "mean_from_the_stack_with_no_layer": -0.701}, "r2SCAN": {"vacuum_step_hafnia_less_silica_eV": -0.292, "slab_gap_eV": 3.988, "highest_filled_state_shares": {"O": 0.95, "Si": 0.0, "Hf": 0.05, "Zr": 0.0, "Na": 0.0}, "lowest_empty_state_shares": {"O": 0.38, "Si": 0.01, "Hf": 0.26, "Zr": 0.34, "Na": 0.02}, "threshold_shift_V": -1.53, "largest_force_left_eV_per_angstrom": 0.089, "dopants": {"Na": {"effective_coordination_number": 3.39, "oxygen_bond_angstrom": 2.353, "share_of_its_oxygens_on_Si": 0.31, "share_of_its_oxygens_on_Hf": 0.69}, "Zr": {"effective_coordination_number": 4.97, "oxygen_bond_angstrom": 2.068, "share_of_its_oxygens_on_Si": 0.26, "share_of_its_oxygens_on_Hf": 0.79}}, "Si_O_Si_bridges": 43, "oxygens_on_one_Si": 10, "O_O_bonds": 0}, "structure_from_the_learned_potentials": {"cell_angstrom": [10.5, 10.5, 29.0], "elements": "O O Si O O O O O O Si Si Si Si O O Si O Si O O O Si Si O O Si O O Si O O O O Si O Si Si O O Si O O O O O O O O Si O O O Si O O O O Si Si Si Si O Si Si O O O O O Si O O Hf O O Hf O Hf Hf O O O Hf Hf O O Hf O Hf O Hf O O O Hf O Hf O O O O O Hf O O O O O O O O O O O O O O O O Hf O O Hf Hf O O O Hf O O Hf Hf O O O Hf O O Hf Hf O Hf Hf Hf O Zr Zr O O O Na Na O O Na O Zr O O Na Zr O", "tags": "110010010100100011101110111010101001111001101001011001010110000100111010212121212121211122222212111112212222111211112111111211222211222212212122111111111111111111", "positions_angstrom": [[8.364, 10.425, 14.496], [4.289, 8.728, 10.028], [0.344, 5.976, 6.373], [9.718, 9.804, 5.561], [4.366, 2.681, 10.55], [4.152, 6.838, 8.06], [7.251, 0.693, 5.446], [1.078, 0.774, 17.903], [0.529, 8.757, 7.68], [6.522, 9.087, 11.135], [0.458, 9.596, 9.052], [3.5, 6.407, 6.633], [5.643, 6.127, 11.478], [6.832, 5.11, 6.923], [0.654, 3.058, 8.104], [5.507, 4.121, 6.791], [6.888, 10.121, 9.922], [9.368, 8.568, 11.605], [8.093, 5.642, 9.331], [6.113, 8.684, 8.065], [3.303, 1.479, 15.644], [5.613, 3.442, 9.874], [9.326, 5.604, 10.45], [4.323, 5.068, 6.176], [10.15, 8.856, 13.015], [3.027, 9.35, 10.883], [2.002, 3.754, 15.318], [5.189, 3.599, 8.299], [0.489, 2.11, 9.39], [5.562, 2.706, 5.919], [6.323, 7.487, 10.904], [8.28, 10.356, 7.649], [1.794, 2.489, 10.24], [6.818, 10.139, 8.332], [4.544, 0.043, 5.529], [3.03, 2.014, 11.17], [5.479, 5.815, 14.336], [7.913, 9.192, 11.992], [9.797, 9.236, 10.17], [5.759, 1.071, 6.082], [3.595, 9.379, 7.68], [4.029, 6.315, 11.683], [7.02, 2.719, 10.282], [9.48, 6.137, 7.302], [2.669, 2.569, 12.622], [8.721, 3.647, 7.653], [3.735, 7.748, 5.671], [1.752, 9.097, 9.936], [0.486, 8.895, 6.046], [9.626, 2.208, 10.247], [9.217, 6.956, 11.431], [1.92, 6.02, 6.85], [4.563, 8.34, 8.484], [5.525, 9.898, 12.08], [1.916, 9.595, 5.601], [5.708, 4.954, 10.409], [0.292, 7.362, 5.476], [3.378, 7.151, 12.939], [8.422, 2.841, 11.151], [8.717, 0.44, 6.177], [3.476, 9.358, 6.051], [0.119, 4.393, 5.894], [10.071, 3.192, 6.888], [9.893, 9.689, 14.434], [9.642, 1.796, 6.176], [0.574, 0.648, 8.676], [2.967, 8.602, 12.325], [9.056, 3.987, 14.651], [6.32, 5.712, 12.909], [8.234, 5.179, 7.79], [8.309, 1.979, 12.551], [5.866, 0.78, 7.679], [6.633, 5.982, 22.028], [6.864, 5.706, 19.748], [4.884, 7.096, 21.737], [1.766, 5.776, 15.368], [6.631, 4.609, 23.5], [2.949, 7.09, 18.156], [1.385, 3.318, 23.128], [6.33, 8.597, 19.318], [3.135, 4.609, 23.499], [1.01, 8.292, 18.408], [8.384, 8.569, 23.124], [3.739, 2.818, 14.233], [1.386, 9.824, 21.541], [8.333, 0.25, 17.797], [8.549, 4.675, 19.398], [10.22, 3.232, 19.45], [3.132, 5.982, 22.025], [3.133, 9.859, 23.5], [10.134, 0.736, 22.024], [10.134, 4.612, 23.5], [3.134, 2.168, 23.554], [6.634, 7.418, 23.553], [1.874, 2.285, 16.728], [1.385, 4.573, 21.544], [8.137, 9.632, 19.494], [10.152, 5.796, 19.878], [6.885, 8.433, 16.526], [6.68, 0.575, 19.966], [2.097, 6.388, 13.496], [8.382, 4.574, 21.545], [8.384, 3.318, 23.127], [10.409, 6.25, 15.467], [10.134, 2.17, 23.552], [3.133, 7.418, 23.55], [4.884, 1.847, 21.737], [10.134, 7.421, 23.552], [5.659, 10.398, 14.772], [8.738, 8.001, 18.536], [8.467, 5.679, 17.494], [8.382, 9.823, 21.54], [5.316, 0.203, 17.522], [10.03, 0.271, 19.85], [5.402, 2.246, 13.323], [3.16, 0.652, 19.919], [8.383, 7.098, 21.736], [2.898, 5.834, 19.838], [8.036, 3.18, 18.064], [6.853, 10.38, 16.338], [4.826, 6.448, 17.866], [6.563, 5.54, 15.527], [7.868, 4.114, 16.173], [6.633, 0.733, 22.027], [8.784, 4.395, 11.487], [1.271, 5.754, 17.662], [10.133, 9.862, 23.493], [1.385, 8.568, 23.124], [4.883, 9.82, 21.543], [1.385, 1.85, 21.737], [9.649, 1.717, 18.253], [1.332, 4.588, 19.383], [4.885, 4.571, 21.542], [6.634, 2.168, 23.553], [6.634, 9.859, 23.499], [4.884, 8.566, 23.126], [2.69, 7.348, 16.186], [8.383, 1.849, 21.736], [3.133, 0.733, 22.028], [1.547, 9.983, 19.362], [1.383, 7.098, 21.735], [4.918, 10.171, 19.365], [10.133, 5.984, 22.028], [4.885, 3.317, 23.126], [10.053, 8.833, 15.784], [9.281, 1.984, 14.538], [10.154, 7.344, 17.202], [0.263, 0.568, 14.38], [7.522, 2.095, 15.599], [2.445, 3.316, 18.288], [9.175, 5.893, 13.512], [4.774, 4.509, 19.306], [3.153, 0.422, 11.131], [10.26, 2.394, 16.451], [3.723, 9.522, 15.546], [0.256, 5.372, 9.91], [6.526, 0.67, 13.252], [3.373, 8.867, 18.95], [4.334, 4.706, 14.539], [2.335, 5.047, 9.791], [6.71, 7.078, 17.979], [4.609, 7.221, 14.064]]}, "structure_after_r2SCAN": {"cell_angstrom": [10.5, 10.5, 29.0], "elements": "O O Si O O O O O O Si Si Si Si O O Si O Si O O O Si Si O O Si O O Si O O O O Si O Si Si O O Si O O O O O O O O Si O O O Si O O O O Si Si Si Si O Si Si O O O O O Si O O Hf O O Hf O Hf Hf O O O Hf Hf O O Hf O Hf O Hf O O O Hf O Hf O O O O O Hf O O O O O O O O O O O O O O O O Hf O O Hf Hf O O O Hf O O Hf Hf O O O Hf O O Hf Hf O Hf Hf Hf O Zr Zr O O O Na Na O O Na O Zr O O Na Zr O", "tags": "110010010100100011101110111010101001111001101001011001010110000100111010212121212121211122222212111112212222111211112111111211222211222212212122111111111111111111", "positions_angstrom": [[8.378, 10.553, 14.45], [4.279, 8.745, 10.019], [0.344, 5.976, 6.373], [9.718, 9.804, 5.561], [4.341, 2.759, 10.546], [4.152, 6.838, 8.06], [7.251, 0.693, 5.446], [1.087, 0.925, 17.846], [0.529, 8.757, 7.68], [6.531, 9.144, 11.15], [0.458, 9.596, 9.052], [3.5, 6.407, 6.633], [5.63, 6.187, 11.461], [6.832, 5.11, 6.923], [0.654, 3.058, 8.104], [5.507, 4.121, 6.791], [6.898, 10.148, 9.916], [9.372, 8.614, 11.601], [8.098, 5.668, 9.322], [6.113, 8.684, 8.065], [3.305, 1.615, 15.622], [5.599, 3.497, 9.872], [9.339, 5.662, 10.438], [4.323, 5.068, 6.176], [10.171, 8.955, 12.986], [3.031, 9.395, 10.864], [1.963, 3.864, 15.23], [5.189, 3.599, 8.299], [0.481, 2.114, 9.381], [5.562, 2.706, 5.919], [6.317, 7.546, 10.909], [8.28, 10.356, 7.649], [1.768, 2.51, 10.242], [6.818, 10.139, 8.332], [4.544, 0.043, 5.529], [3.02, 2.055, 11.152], [5.464, 5.904, 14.32], [7.921, 9.23, 11.998], [9.784, 9.255, 10.152], [5.759, 1.071, 6.082], [3.595, 9.379, 7.68], [4.013, 6.374, 11.666], [7.007, 2.781, 10.274], [9.48, 6.137, 7.302], [2.653, 2.622, 12.596], [8.721, 3.647, 7.653], [3.735, 7.748, 5.671], [1.746, 9.112, 9.942], [0.486, 8.895, 6.046], [9.606, 2.226, 10.217], [9.212, 7.002, 11.434], [1.92, 6.02, 6.85], [4.563, 8.34, 8.484], [5.529, 9.98, 12.059], [1.916, 9.595, 5.601], [5.688, 5.019, 10.383], [0.292, 7.362, 5.476], [3.368, 7.225, 12.922], [8.421, 2.898, 11.118], [8.717, 0.44, 6.177], [3.476, 9.358, 6.051], [0.119, 4.393, 5.894], [10.071, 3.192, 6.888], [9.908, 9.822, 14.387], [9.642, 1.796, 6.176], [0.574, 0.648, 8.676], [2.965, 8.675, 12.315], [9.043, 4.112, 14.614], [6.296, 5.761, 12.891], [8.234, 5.179, 7.79], [8.3, 2.061, 12.522], [5.866, 0.78, 7.679], [6.644, 6.148, 21.951], [6.873, 5.868, 19.674], [4.896, 7.261, 21.66], [1.701, 5.89, 15.33], [6.643, 4.774, 23.423], [2.943, 7.251, 18.074], [1.397, 3.484, 23.051], [6.331, 8.758, 19.237], [3.146, 4.775, 23.422], [1.016, 8.442, 18.35], [8.396, 8.734, 23.047], [3.712, 2.93, 14.203], [1.398, 9.989, 21.465], [8.343, 0.395, 17.732], [8.559, 4.827, 19.338], [10.24, 3.39, 19.374], [3.144, 6.148, 21.949], [3.145, 10.024, 23.423], [10.145, 0.901, 21.947], [10.145, 4.777, 23.424], [3.146, 2.334, 23.478], [6.646, 7.584, 23.476], [1.862, 2.431, 16.678], [1.397, 4.738, 21.468], [8.133, 9.786, 19.432], [10.16, 5.955, 19.795], [6.916, 8.562, 16.444], [6.691, 0.734, 19.887], [2.084, 6.45, 13.446], [8.394, 4.739, 21.468], [8.396, 3.484, 23.051], [10.358, 6.405, 15.406], [10.146, 2.336, 23.475], [3.144, 7.583, 23.474], [4.896, 2.012, 21.661], [10.146, 7.587, 23.475], [5.668, 10.531, 14.72], [8.731, 8.151, 18.48], [8.468, 5.817, 17.436], [8.394, 9.988, 21.463], [5.329, 0.342, 17.446], [10.036, 0.436, 19.784], [5.377, 2.375, 13.28], [3.169, 0.807, 19.842], [8.395, 7.263, 21.66], [2.9, 6.003, 19.753], [8.042, 3.315, 18.022], [6.873, 10.506, 16.286], [4.824, 6.624, 17.778], [6.559, 5.661, 15.498], [7.872, 4.237, 16.138], [6.645, 0.898, 21.951], [8.806, 4.441, 11.453], [1.247, 5.898, 17.582], [10.145, 10.027, 23.417], [1.396, 8.734, 23.047], [4.895, 9.986, 21.466], [1.397, 2.015, 21.66], [9.655, 1.857, 18.208], [1.339, 4.749, 19.315], [4.896, 4.736, 21.466], [6.646, 2.334, 23.477], [6.646, 10.025, 23.422], [4.896, 8.732, 23.05], [2.665, 7.462, 16.1], [8.395, 2.015, 21.66], [3.145, 0.898, 21.952], [1.563, 10.133, 19.296], [1.395, 7.264, 21.659], [4.926, 10.328, 19.29], [10.144, 6.149, 21.952], [4.896, 3.483, 23.049], [10.073, 8.998, 15.751], [9.281, 2.111, 14.5], [10.144, 7.496, 17.162], [0.269, 0.706, 14.3], [7.521, 2.219, 15.551], [2.463, 3.494, 18.197], [9.038, 6.043, 13.533], [4.782, 4.68, 19.219], [3.174, 0.469, 11.078], [10.249, 2.524, 16.392], [3.733, 9.664, 15.517], [0.272, 5.465, 9.889], [6.509, 0.805, 13.204], [3.38, 9.034, 18.838], [4.321, 4.804, 14.543], [2.365, 5.153, 10.164], [6.713, 7.226, 17.917], [4.61, 7.308, 14.026]]}, "run_times": ["melt and quench of 2 cells with the learned potential PET-MAD, 64 runs (162 atoms): 2,088 to 6,656 s each on 4 vCPUs (AMD EPYC, Intel Xeon).", "r²SCAN relaxation, 127 runs (162 atoms): 109 to 982 s each on 16 vCPUs (AMD EPYC, Intel Xeon).", "HSE06 single point, 4 runs (162 atoms): 477 to 1,001 s each on 16 vCPUs (AMD EPYC, Intel Xeon)."]}